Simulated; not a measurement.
{"formula": "K7BaY2B15O30", "space_group": "R32", "property": "orbital make-up of the electronic states", "method": {"name": "r²SCAN, with Löwdin's projections of the states", "program": "our DFT code", "known_error": "In our tests on 61 crystals, our DFT code and VASP agreed within 0.05 eV on a centre and 1 point on a share nine times in ten, but another choice of orbitals often changes a share by 10 to 60% of itself, and typically moves a centre by 0.1 eV, or by 0.3 for an early metal's d and 0.7 for a metal's p."}, "notes": ["Our DFT code projects the states on free atoms' orbitals, made orthogonal by Löwdin's method, and our own script averages over energy, so counts and shares are approximate.", "A shell's centre is the mean energy of the middle 80% of its filled states, over all its element's atoms, and its marks are the means around their 10% and 90% points. Its count includes its share of the bonds, so a formally empty shell has one too.", "What a shell has below the lowest energy that is counted, as in the 2s bands of N, O and F, is left out, so its count can be short.", "Energies are from the valence-band top, and states are counted down to −12 eV, or −17 for K 3p and Ba 5p. A shell may have gaps between its marks, so its centre is a mean and needn't be a level. Weight in a distant band can pull a mark far out, and the centre too.", "The shares of the highest filled and the lowest empty state are means over any states that are degenerate with them. Those within 0.3 eV can differ, since a flatter band nearby can outweigh that state.", "The empty d shell of Ba is projected on for the shares, and not for the counts.", "The d shells of Ba and Y are wide enough to take in part of the neighbours' states, so their weight in the filled states can be too high.", "These states are calculated without spin–orbit coupling, which would split Ba 5p.", "The remaining notes are on the crystal's structure and ground state.", "The gap in r²SCAN is typically 20 to 30% too narrow, by our tests."], "caution": "Some of these results are doubtful; see the notes after them.", "values": {"filled_shells": {"K 3p": {"electrons_per_atom": 6.0, "centre_eV": -11.25, "lower_mark_eV": -11.4, "upper_mark_eV": -11.1}, "Ba 5p": {"electrons_per_atom": 5.9, "centre_eV": -10.11, "lower_mark_eV": -10.2, "upper_mark_eV": -8.8}, "Y 4d": {"electrons_per_atom": 1.1, "centre_eV": -2.53, "lower_mark_eV": -4.9, "upper_mark_eV": -0.7}, "B 2p": {"electrons_per_atom": 1.1, "centre_eV": -4.5, "lower_mark_eV": -7.0, "upper_mark_eV": -2.0}, "O 2p": {"electrons_per_atom": 5.0, "centre_eV": -2.46, "lower_mark_eV": -6.6, "upper_mark_eV": -0.4}}, "shares_within_0.3_eV_of_the_valence_band_top_percent": {"O 2p": 95, "B 2p": 1, "the rest": 3}, "shares_within_0.3_eV_of_the_conduction_band_bottom_percent": {"Ba 5d": 7, "O 2p": 3, "B 2p": 2, "the rest": 88}, "shares_of_the_highest_filled_state_percent": {"O 2p": 96, "B 2p": 1, "Ba 5d": 1, "the rest": 3}, "shares_of_the_lowest_empty_state_percent": {"Ba 5d": 6, "B 2p": 1, "O 2p": 1, "the rest": 92}}, "structure": {"cell": {"a": 13.005, "c": 15.849}, "sites": [["K", "3a", 0, 0, 0], ["K", "9d", 0.4888, 0, 0], ["K", "9e", 0.4656, 0, 0.5], ["Ba", "3b", 0, 0, 0.5], ["Y", "6c", 0, 0, 0.2685], ["B", "9d", 0.7484, 0, 0], ["B", "18f", 0.0795, 0.544, 0.2874], ["B", "18f", 0.1006, 0.8711, 0.1297], ["O", "18f", 0.005, 0.8167, 0.0756], ["O", "18f", 0.0082, 0.4746, 0.2203], ["O", "18f", 0.0364, 0.5974, 0.3406], ["O", "18f", 0.0367, 0.1455, 0.6314], ["O", "18f", 0.0639, 0.1671, 0.1955]], "relaxed_in": "r²SCAN", "starting_structure": "a measured one from the Crystallography Open Database"}, "ground_state": {"method": "r²SCAN", "program": "our DFT code", "energy_above_hull_meV_per_atom": 4, "magnetic_order": "none"}, "notes_on_the_results": {"notes": ["The highest energy at which K 3p holds most of the states is −11.07 eV, and the next band begins 0.85 eV above that. The highest energy at which Ba 5p holds most of the states is −10.02 eV, and the next band begins 1.75 eV above that.", "The rest of the states lies in shells that aren't named, such as most elements' outer s, or in no orbital, as between the atoms. At the conduction-band bottom it is so large that the named shells are a poor description. Most metals' empty p shells aren't projected on, so their neighbours' counts and shares take in part of that weight."]}, "run_times": {"this_property": ["Our DFT code, r²SCAN single point with density of states, 2 runs (55 atoms, 3×3×3 k-mesh, 6×6×6 k-mesh for the density of states): 2.1 to 2.5 min each on 16 vCPUs (AMD EPYC).", "Of these, the runs added for the analysis of the shells (methods run: r²SCAN) used 34 vCPU-minutes.", "Of these, the runs added for the analysis of the band edges (methods run: r²SCAN) used 39 vCPU-minutes.", "A calculation may also rest on runs that weren't added for it."]}}